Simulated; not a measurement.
{"formula": "YPSe2S2", "space_group": "P-1", "property": "one free layer's structure and bands, and the energy to peel it off the crystal", "method": {"name": "r²SCAN+rVV10, with HSE06 for the gap that is marked so", "program": "dft", "known_error": "In our tests its exfoliation energies lay within the wide scatter of measurements for three crystals and 35% under the one measurement for a fourth, the gaps of 11 monolayers were on average a fifth narrower than tunnelling spectra give on a substrate (which itself narrows them), and the ionisation energies of three dichalcogenides were within 0.15 eV of the usual values on a substrate, so that with the narrow gaps their affinities came out 0.4 to 0.6 eV too large, while wide-gap BN's ionisation energy was 1.5 eV too small. Those tests were all without HSE06."}, "notes": ["Here k is in the reciprocal vectors of the layer's cell.", "The layer's values leave out spin–orbit coupling.", "The shortest contact between the crystal's layers is Se–S.", "The layer was relaxed with about 14 Å of vacuum between its images, keeping its symmetry, and wasn't tested for distortions or unstable vibrations. Its cell is converged to about 0.3% by its stress, with any steps made between relaxations in fixed cells.", "The space group and the ground state are the bulk crystal's, as are the sizes of the errors in the later notes, though their warnings about the method hold for the layer too.", "The remaining notes are on the crystal's structure and ground state.", "The gap in r²SCAN+rVV10 is typically 20 to 30% too narrow, by our tests."], "caution": "Some of these results are doubtful; see the notes after them.", "structure": {"free_layer": {"layer_group_in_its_standard_setting": "p-1", "cell": {"a": 6.47, "b": 6.454, "gamma": 91.9}, "columns": ["element", "x", "y", "height_Å"], "atoms": [["Y", 0.2077, 0.7629, -0.445], ["Y", 0.7923, 0.2371, 0.445], ["P", 0.7177, 0.7486, -1.486], ["P", 0.2823, 0.2514, 1.486], ["Se", 0.4545, 0.7427, -2.804], ["Se", 0.375, 0.2416, -0.661], ["Se", 0.625, 0.7584, 0.661], ["Se", 0.5455, 0.2573, 2.804], ["S", 0.917, 0.9994, -1.779], ["S", 0.9088, 0.5026, -1.72], ["S", 0.0912, 0.4974, 1.72], ["S", 0.083, 0.0006, 1.779]], "relaxed_in": "r²SCAN+rVV10"}, "bulk_crystal": {"cell": {"a": 6.489, "b": 6.548, "c": 7.028, "alpha": 88.51, "beta": 87.02, "gamma": 86.55}, "sites": [["Y", "2i", 0.2037, 0.2248, 0.0611], ["P", "2i", 0.2966, 0.7519, 0.7941], ["Se", "2i", 0.3724, 0.7629, 0.0995], ["Se", "2i", 0.4293, 0.2584, 0.393], ["S", "2i", 0.0972, 0.0034, 0.746], ["S", "2i", 0.1081, 0.5135, 0.7616]], "relaxed_in": "r²SCAN+rVV10", "starting_structure": "a calculated one from the Open Quantum Materials Database"}}, "values": {"exfoliation_energy_meV_per_Å2": 15.2, "exfoliation_energy_meV_per_atom": 54, "layer_band_gap_eV": 2.07, "layer_gap_is_direct": null, "layer_least_direct_gap_eV": 2.08, "layer_least_direct_gap_at": "Γ", "layer_band_gap_hse06_eV": 2.66, "layer_ionisation_energy_eV": 6.34, "layer_electron_affinity_eV": 4.27, "layer_magnetic_order": "none", "layer_thickness_between_outermost_nuclei_Å": 5.61, "layer_strain_when_freed_percent": {"least": -2.3, "greatest": 0.7}, "layer_spacing_in_the_crystal_Å": 7.02, "shortest_contact_between_layers_Å": 3.62}, "ground_state": {"method": "r²SCAN+rVV10", "program": "dft", "energy_above_hull_meV_per_atom": 5, "magnetic_order": "none"}, "notes_on_the_results": {"notes": ["The layer's gap comes out indirect, with its valence top at a point near k = (0.18, −0.02) and its conduction bottom at Γ, but by under 0.1 eV, too little for the method to settle.", "In HSE06, by the DFT code, at the same positions and without spin–orbit coupling, the layer's gap is 2.66 eV, direct or nearly so. The crystal's gap in HSE06 is 2.21 eV."]}, "run_times": {"this_property": ["r²SCAN+rVV10 single point, 7 runs (12 atoms, 4×4×4 k-mesh): 6 to 9 s each on 16 vCPUs (AMD EPYC), summing to 48 s.", "r²SCAN+rVV10 single point, 2 runs (12 atoms, 16 k-points, cell with vacuum): 18 to 19 s each on 4 vCPUs (AMD EPYC).", "r²SCAN+rVV10 relaxation in a fixed cell, 6 runs (12 atoms, 16 k-points, cell with vacuum): from 9 s (4 steps) to 14 s (5 steps) on 16 vCPUs (AMD EPYC), summing to 67 s.", "r²SCAN+rVV10 single point with band energies, 2 runs (12 atoms, 16 k-points, cell with vacuum): 16 s (bands at 44 k-points) and 18 s (bands at 61 k-points) on 16 vCPUs (AMD EPYC).", "HSE06 single point with band energies (12 atoms, 12 k-points, bands at 3 k-points, cell with vacuum): 19 s on 32 vCPUs (AMD EPYC).", "HSE06 single point with band energies (12 atoms, 36 k-points, bands at 4 k-points): 23 s on 16 vCPUs (AMD EPYC).", "Together these used 58 vCPU-minutes."]}}